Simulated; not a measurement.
{"formula": "Sc2VGaC", "space_group": "P4/mmm", "property": "magnetic ground state among collinear orders", "method": {"name": "r²SCAN", "program": "dft", "known_error": "On metals of V to Ni other than oxides and halides in our tests, it told rightly whether a magnet has a net moment or is an antiferromagnet in 82 of 96, made strong magnets' net moments 14% too large on average, and gave moments to 13 of 22 that have no magnetic order. Its competing phases and elements may have used any of our builds. Put on one zero, their energies agreed within 0.13 meV per atom in nine of ten, but about one magnetic run in fifty ended in another state."}, "notes": ["The moments are spins alone, and a site's is that within a sphere whose radius is about 0.4 of its atom's shortest bond.", "The polarisation is averaged over about 0.1 eV.", "Moments that are too large can reverse the polarisation's sign, as they do in iron.", "In our tests r²SCAN made most magnetic metals' net moments too large, a few by over half. A weak moment can be several times too large, and even a large one may not be real."], "caution": "Some of these results are doubtful; see the notes after them.", "structure": {"cell": {"a": 4.489, "c": 4.002}, "sites": [["Sc", "2e", 0, 0.5, 0.5], ["V", "1a", 0, 0, 0], ["Ga", "1c", 0.5, 0.5, 0], ["C", "1b", 0, 0, 0.5]], "relaxed_in": "r²SCAN", "starting_structure": "a calculated one from the Alexandria database"}, "values": {"magnetic_order": "ferromagnetic", "kind_of_order_is_decided_in_this_method": true, "net_moment_μB_per_formula_unit": 1.78, "magnetisation_T": 0.26, "site_moments_μB": {"V": 1.34, "Ga": -0.12, "C": -0.13}, "spin_polarisation_at_fermi_level_percent": 17, "list_of_orders": [{"order": "parallel spins", "energy_meV_per_magnetic_atom": 0}, {"order": "spins opposed in none of the V–V pairs at 4.00 Å and 1/4 at 4.49 Å", "energy_meV_per_magnetic_atom": 51}, {"order": "spins opposed in all of the V–V pairs at 4.00 Å and all at 4.49 Å", "energy_meV_per_magnetic_atom": 93}, {"order": "spins opposed in none of the V–V pairs at 4.00 Å and half at 4.49 Å", "energy_meV_per_magnetic_atom": 94}]}, "ground_state": {"method": "r²SCAN", "program": "dft", "energy_above_hull_meV_per_atom": 47}, "notes_on_the_results": {"notes": ["By their coarse meshes of k-points, the list's energies can be several meV off.", "This is the lowest state found from eight collinear starts. The list's distances and energies, per V, are from rougher runs with fewer k-points, on the structure relaxed from parallel spins. With the two compared states relaxed and with the full k-points, the best other state of short period (spins opposed in all of the pairs at 4.00 Å and all at 4.49 Å) lies 93 meV per V higher. An order that turns over less often, as with two layers up and two down, or unevenly, as with one spin in four, lies closer to parallel spins, at +51 meV per V in the rougher runs, but isn't counted as the best other state. The list leaves out further states, from +98 up."]}}